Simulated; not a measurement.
{"formula": "Bi6TeO12", "space_group": "R-3", "property": "band gap", "method": {"name": "HSE06, without phonons or spin–orbit coupling, but for the values that name the coupling", "program": "dft", "known_error": "In our tests on 56 compounds of Tl, Pb or Bi, HSE06 without spin–orbit coupling missed the measured gap by 0.5 eV on average, and was usually too wide."}, "notes": ["HSE06's band edges were sought on its k-mesh, at points where the ground state's bands lie at or near their edges, and where its own levels pointed to a narrower gap. So a place that symmetry doesn't fix is usually taken from those bands, and is only rough.", "The change that spin–orbit coupling makes to the gap is from HSE06 made self-consistent with it.", "In our tests on 16 gaps under 4 eV, HSE06 with the coupling was 0.2 eV narrower than measured on average, and it can be 1 eV narrower in an ionic crystal.", "Coordinates of k are in the reciprocal axes of the conventional cell."], "values": {"band_gap_eV": 3.59, "gap_type": "indirect", "valence_top_at": "near k = (0.89, −0.12, 0.03)", "conduction_bottom_at": "near k = (0.72, −0.61, 0.47)", "least_direct_gap_eV": 3.79, "least_direct_gap_at": "zone-boundary point k = (0, 1, 0.5)", "band_gap_with_spin_orbit_eV": 3.34, "least_direct_gap_with_spin_orbit_eV": 3.61}, "structure": {"cell": {"a": 10.501, "c": 9.341}, "sites": [["Bi", "18f", 0.0459, 0.236, 0.6573], ["Te", "3a", 0, 0, 0], ["O", "18f", 0.0413, 0.1704, 0.8846], ["O", "18f", 0.0386, 0.1999, 0.3895]], "relaxed_in": "r²SCAN", "starting_structure": "a calculated one from the Open Quantum Materials Database"}, "ground_state": {"method": "r²SCAN", "program": "dft", "energy_above_hull_meV_per_atom": 12, "band_gap_eV": 2.91, "band_gap_with_spin_orbit_eV": 2.69, "magnetic_order": "none"}, "run_times": {"this_property": ["HSE06 single point with band energies, 2 runs (19 atoms): 1.9 min (3×3×3 k-mesh, bands at 5 k-points) and 2.9 min (54 k-points, bands at 3 k-points) on 16 vCPUs (Intel Xeon).", "HSE06+SOC single point with band energies (19 atoms, 3×3×3 k-mesh, bands at 5 k-points): 4.3 min on 32 vCPUs (AMD EPYC).", "Together these used 3.6 vCPU-hours."]}}